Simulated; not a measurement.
{"formula": "ScPd14Te", "space_group": "P4/mmm", "property": "orbital make-up of the electronic states", "method": {"name": "r²SCAN, with Löwdin's projections of the states", "program": "our DFT code", "known_error": "In our tests on 61 crystals, our DFT code and VASP agreed within 0.05 eV on a centre and 1 point on a share nine times in ten, but another choice of orbitals often changes a share by 10 to 60% of itself, and typically moves a centre by 0.1 eV, or by 0.3 for an early metal's d and 0.7 for a metal's p."}, "notes": ["Our DFT code projects the states on free atoms' orbitals, made orthogonal by Löwdin's method, and our own script averages over energy, so counts and shares are approximate.", "A shell's centre is the mean energy of the middle 80% of its filled states, over all its element's atoms, and its marks are the means around their 10% and 90% points. Its count includes its share of the bonds, so a formally empty shell has one too.", "Energies are from the Fermi level, and states are counted down to −12 eV, or −17 for Sc 3d, Te 5s and Te 5p. A shell may have gaps between its marks, so its centre is a mean and needn't be a level. Weight in a distant band can pull a mark far out, and the centre too.", "Densities of states are of both spins, and are converged to about 5%, except beside narrow peaks and in dips. Those at the Fermi level are averaged over about 0.1 eV, so beside a steep edge they take in its tail.", "The rest of the states lies in shells that aren't named, such as most elements' outer s, or in no orbital, as between the atoms. Most metals' empty p shells aren't projected on, so their neighbours' counts and shares take in part of that weight.", "The d shell of Sc is wide enough to take in part of the neighbours' states, so its weight in the filled states and at the Fermi level can be too high.", "These states are calculated without spin–orbit coupling, which would split Te 5p."], "structure": {"cell": {"a": 5.627, "c": 7.827}, "sites": [["Sc", "1a", 0, 0, 0], ["Pd", "1b", 0, 0, 0.5], ["Pd", "1d", 0.5, 0.5, 0.5], ["Pd", "2e", 0, 0.5, 0.5], ["Pd", "2f", 0, 0.5, 0], ["Pd", "8r", 0.2486, 0.2486, 0.2512], ["Te", "1c", 0.5, 0.5, 0]], "relaxed_in": "r²SCAN", "starting_structure": "a calculated one from the Alexandria database"}, "values": {"filled_shells": {"Sc 3d": {"electrons_per_atom": 1.6, "centre_eV": -2.75, "lower_mark_eV": -4.7, "upper_mark_eV": -0.7}, "Pd 4d": {"electrons_per_atom": 9.3, "centre_eV": -2.54, "lower_mark_eV": -4.5, "upper_mark_eV": -0.6}, "Te 5s": {"electrons_per_atom": 1.7, "centre_eV": -12.68, "lower_mark_eV": -13.5, "upper_mark_eV": -3.8}, "Te 5p": {"electrons_per_atom": 3.7, "centre_eV": -5.68, "lower_mark_eV": -6.8, "upper_mark_eV": -1.7}}, "states_at_the_fermi_level_per_eV_per_atom": 0.89, "mean_states_per_eV_per_atom_in_ranges_from_the_fermi_level": {"−1.5 to 0 eV": 1.57, "−0.3 to 0 eV": 1.42, "0 to 0.3 eV": 0.64, "0 to 1.5 eV": 0.39}, "shares_at_the_fermi_level_percent": {"Pd 4d": 88, "Te 5p": 3, "Sc 3d": 1, "Te 5s": 1, "the rest": 8}, "states_at_the_fermi_level_per_eV_per_atom_of_its_element": {"Sc 3d": 0.17, "Pd 4d": 0.9, "Te 5s": 0.1, "Te 5p": 0.37}}, "ground_state": {"method": "r²SCAN", "program": "our DFT code", "energy_above_hull_meV_per_atom": 34, "magnetic_order": "none"}, "notes_on_the_results": {"notes": ["Within 1.5 eV of the Fermi level the density of states, per eV and atom and averaged over about 0.1 eV, is highest (2.10) at the lower end of that range. Within 1.5 eV of the Fermi level it is lowest (0.24) at +1.00 eV."]}, "run_times": {"this_property": ["Our DFT code, r²SCAN single point with density of states (16 atoms, 245 k-points, 1,296-point k-mesh for the density of states): 36 s on 16 vCPUs (Intel Xeon)."]}}